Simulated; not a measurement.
{"formula": "NbFe4Al3", "space_group": "P4/mmm", "property": "electric field gradients and quadrupole couplings", "method": {"name": "r²SCAN", "program": "dft", "known_error": "In our tests on 74 crystals, none a known magnet or with a U, 83 quadrupole couplings lay typically 10% from the measured ones, but small ones can be far off, and in four salts with nearly degenerate d orbitals Fe's Mössbauer splittings were mostly 1.6 to 3 times too large."}, "notes": ["The gradients are for atoms at rest. Vzz is the tensor's principal value of largest size. A coupling is the size of eQVzz/h, for the isotope's tabulated quadrupole moment Q (Stone, IAEA, INDC(NDS)-0833, 2021). A site's number counts its element's sites in the structure's order.", "The gradients are those of the magnetic state, whose order, uneven filling of the orbitals or slight distortion can give a site a gradient or an asymmetry that the structure's symmetry forbids. Where it makes a site's atoms differ, the largest is given. An NQR line leaves out the hyperfine field of that order, which would split it.", "The remaining notes are on the crystal's structure and ground state.", "r²SCAN puts the magnetic metals Cr, Fe and Co too low in energy beside many of their compounds, so one that has been made can seem unstable, most of all where that element is among its competing phases.", "r²SCAN can give a metal moments that are too large, or that the real one lacks, and can choose the wrong order."], "caution": "Some of these results are doubtful; see the notes after them.", "values": {"sites": {"Nb": {"Vzz_1e21_V_per_m2": -0.27, "asymmetry": 0.0, "isotope": "93Nb", "quadrupole_coupling_size_MHz": 2.08, "highest_NQR_line_MHz": 0.346}, "Fe": {"Vzz_1e21_V_per_m2": -2.15, "asymmetry": 0.74}, "Al1": {"Vzz_1e21_V_per_m2": -1.13, "asymmetry": 0.0, "Vzz_axis": "along c", "isotope": "27Al", "quadrupole_coupling_size_MHz": 4.01, "highest_NQR_line_MHz": 1.2}, "Al2": {"Vzz_1e21_V_per_m2": 2.04, "asymmetry": 0.0, "Vzz_axis": "along c", "isotope": "27Al", "quadrupole_coupling_size_MHz": 7.23, "highest_NQR_line_MHz": 2.17}, "Al3": {"Vzz_1e21_V_per_m2": 0.91, "asymmetry": 0.0, "Vzz_axis": "along c", "isotope": "27Al", "quadrupole_coupling_size_MHz": 3.22, "highest_NQR_line_MHz": 0.966}}}, "structure": {"cell": {"a": 4.208, "c": 5.854}, "sites": [["Nb", "1a", 0, 0, 0], ["Fe", "4i", 0, 0.5, 0.2571], ["Al", "1b", 0, 0, 0.5], ["Al", "1c", 0.5, 0.5, 0], ["Al", "1d", 0.5, 0.5, 0.5]], "relaxed_in": "r²SCAN", "starting_structure": "a calculated one from the Alexandria database"}, "ground_state": {"method": "r²SCAN", "program": "dft", "energy_above_hull_meV_per_atom": 97, "magnetic_order": "antiferromagnetic"}, "notes_on_the_results": {"notes": ["By Löwdin's projections, Al1's p orbital along the axis of Vzz holds 0.93 electrons, and the two across it 0.83 each on average; Al2's p orbital along the axis of Vzz holds 0.74 electrons, and the two across it 0.93 each on average; Al3's p orbital along the axis of Vzz holds 0.78 electrons, and the two across it 0.86 each on average. These counts move charge from anions to cations, so they compare only between sites with like neighbours, and to about 0.03 electron. In our tests an imbalance of under 0.2 electron followed the gradient poorly.", "At Nb and Fe, a coarser mesh of k-points may change the gradient by up to a quarter, or by 0.04 × 10²¹ V/m² where it is small."]}, "run_times": {"this_property": ["r²SCAN single point with electric field gradients, 2 runs (8 atoms, spin-polarised): 46 s (1,792 k-points) and 69 s (3,872 k-points) on 16 vCPUs (AMD EPYC).", "r²SCAN single point (8 atoms, 864 k-points, spin-polarised): 1.9 min on 4 vCPUs (AMD EPYC).", "Together these used 38 vCPU-minutes."]}}